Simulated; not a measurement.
{"formula": "Y12MgNi6", "space_group": "Im-3", "property": "plasma frequency and Fermi velocity", "method": {"name": "r²SCAN", "program": "The DFT code and BoltzTraP2 26.3.1", "known_error": "In our tests on 28 metals, its plasma frequencies missed the measured ones by 13% in the median and were mostly too high, most of all in the magnets Fe and FeSn, at 1.7 and 2.6 times the measured."}, "notes": ["BoltzTraP2 interpolated the bands from 1471 irreducible k-points. The sums over the Fermi surface are at 300 K, without spin–orbit coupling. The plasma frequency is Drude's, unscreened. All electrons are taken to have one mean free path λ, which isn't calculated. Correlations that make electrons heavier are left out.", "These are the figures of the magnetic order that is given, and can change much with that order."], "caution": "The crystal's structure or ground state is in some doubt; see the notes after the results.", "structure": {"cell": {"a": 9.781}, "sites": [["Y", "24g", 0, 0.1881, 0.3058], ["Mg", "2a", 0, 0, 0], ["Ni", "12e", 0.1198, 0, 0.5]], "relaxed_in": "r²SCAN", "starting_structure": "a calculated one from the Alexandria database"}, "values": {"plasma_frequency_eV": 1.42, "rms_fermi_velocity_1e5_m_per_s": 1.24, "resistivity_times_mean_free_path_1e-16_ohm_m2": 32.8, "spin_polarisation_of_current_percent": -17}, "ground_state": {"method": "r²SCAN", "program": "dft", "energy_above_hull_meV_per_atom": 6, "magnetic_order": "ferromagnetic", "kind_of_order_is_decided_in_this_method": false}, "notes_on_the_results": {"notes": ["The mean plasma frequency is 0.91 eV for the majority spin and 1.09 eV for the minority spin, which add in squares. In these sums the two spins have 0.66 and 0.59 states per eV and atom, with root-mean-square velocities of 1.09 and 1.38 × 10⁵ m/s. With one relaxation time, the current's spin polarisation is 17%, in favour of the minority spin.", "The remaining notes are on the crystal's structure and ground state.", "The magnetic order is undecided, since the lowest states are too close to rank with confidence. DFT often gives a metal weak moments that the real one lacks, so this one's may not be real."]}, "run_times": {"this_property": ["r²SCAN single point with band energies, 15 runs (19 atoms, 6×6×6 k-mesh, spin-polarised): from 32 s (bands at 18 k-points) to 2.1 min (bands at 320 k-points) on 16 vCPUs (AMD EPYC), summing to 23 min.", "BoltzTraP2, band interpolation and Boltzmann transport, 6 runs (19 atoms, 25 bands): from 5 s (76 irreducible k-points) to 47 s (1,471 irreducible k-points) on 4 vCPUs (AMD EPYC), summing to 84 s.", "Together these used 6.2 vCPU-hours."]}}